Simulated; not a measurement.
{"formula": "BN", "space_group": "P6_3mc", "property": "piezoelectric response", "method": {"name": "r²SCAN, from the Berry phases and stresses of strained cells, the Born charges and the vibrations at Γ, at 0 K", "program": "dft", "known_error": "In our tests of r²SCAN on three crystals like wurtzite, d₃₃ was 2 to 20% from the measured one, and a soft crystal's coefficients, or those whose electrons' and atoms' parts largely cancel, can be much further off."}, "notes": ["The coefficients are the independent ones of one domain, in Voigt's notation, with x along a and y in the plane of a and b. e is for a held strain, and d for a free crystal.", "The remaining notes are on the crystal's structure and ground state.", "The gap in r²SCAN is typically 20 to 30% too narrow, by our tests."], "caution": "Some of these results are doubtful; see the notes after them.", "structure": {"cell": {"a": 2.544, "c": 4.208}, "sites": [["B", "2b", "1/3", "2/3", 0], ["N", "2b", "1/3", "2/3", 0.3746]], "relaxed_in": "r²SCAN", "starting_structure": "a calculated one from the Materials Project"}, "values": {"largest_longitudinal_e_C_per_m2": 1.21, "largest_longitudinal_d_pC_per_N": 1.2, "largest_shear_d_pC_per_N": 1.5, "size_of_hydrostatic_d_pC_per_N": 0.2, "largest_longitudinal_g_mV_m_per_N": 18.1, "largest_thickness_coupling_k2_percent": 2.1, "largest_shear_thickness_coupling_k2_percent": 1.5, "largest_clamped_film_e31f_C_per_m2": 0.73, "largest_harvesting_figure_GPa": 8.9, "e_C_per_m2": {"e15": 0.41, "e31": 0.45, "e33": -1.21}, "d_pC_per_N": {"d15": 1.2, "d31": 0.5, "d33": -1.2}, "elastic_constants_GPa": {"C11": 978, "C12": 135, "C13": 59.5, "C33": 1066, "C44": 350}}, "ground_state": {"method": "r²SCAN", "program": "dft", "energy_above_hull_meV_per_atom": 78, "magnetic_order": "none"}, "notes_on_the_results": {"notes": ["The longitudinal e is largest in size along c, at −1.21 C/m². Of that, −1.10 comes from the electrons with the atoms held, and −0.11 from the atoms' shifts, which follow the vibration at 1023 cm⁻¹ (56% B and 44% N, by kinetic energy).", "A plate's most nearly longitudinal thickness vibration has a coupling k² of up to 2.1%, with the plate's normal along c. Along it, the static permittivity with the cell held is 7.2, and the stiffness against stretching is 1066 GPa. A shear thickness vibration's k² is up to 1.5%, with the normal along any direction 35° from c. Its motion is along (x, y, z) = (0.89, 0.00, −0.45) if the normal lies between x and z, with an e of 0.67 C/m² in size and a stiffness at zero field of 458 GPa. The static permittivity along that normal is 7.0.", "In a film that its substrate holds in the plane, the transverse coefficient e₃₁,f, which is the charge on its faces for a stretch in the plane, is up to 0.73 C/m² in size, with the film's normal along any direction 61° from c. With that normal, e₃₁,f is −0.73 C/m² for a stretch along (x, y, z) = (−0.48, 0.00, 0.88) if the normal lies between x and z, against +0.17 for one across that. Of the −0.73, −0.90 comes from the electrons with the atoms held, and +0.17 from the atoms' shifts, to which the vibration at 1057 cm⁻¹ (56% B and 44% N, by kinetic energy) gives +0.21. The harvesting figure e₃₁,f²/ε is up to 8.9 GPa, with the normal along any direction 62° from c, where the film's relative permittivity is 6.8.", "In size, the largest longitudinal d is 1.2 pC/N, along c. The largest voltage coefficient g of a plate with electrodes on its faces, which is d over the free crystal's permittivity, both along its normal, is 18.1 mV m/N, along c. The largest shear coefficient of any cut is 1.5 pC/N in size, with the field along any direction 31° from c, and the shear in a plane that contains the field. The hydrostatic coefficient, which is the polarisation that an equal pressure on all sides gives, is 0.2 pC/N in size. For a field along the polar axis, in whichever sense gives the larger result, the least of the three principal strain coefficients is −0.5 pC/N. That is no further from zero than its error of 0.8 pC/N, so its sign isn't settled.", "The remaining notes are on the crystal's structure and ground state.", "The crystal lies 78 meV per atom above another structure of this formula, a measured one (COD 9008997) in space group P6_3/mmc, whose strongest bonds, judged by their lengths, form layers."]}, "run_times": {"this_property": ["r²SCAN DFPT Γ-point phonons, permittivity and Born charges with their ground state (4 atoms, 486 k-points, further k-points of its own for the field's response): 9 s on 4 vCPUs (AMD EPYC).", "r²SCAN single point with Berry-phase polarisation, 5 runs (4 atoms, 600 k-points): 3 to 6 s each on 4 vCPUs (AMD EPYC), summing to 20 s.", "Together these used 1.9 vCPU-minutes."]}}